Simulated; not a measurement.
{"formula": "RhTe6I3", "space_group": "R-3c", "property": "self-trapping of a carrier as a small polaron", "of": {"carrier": "hole"}, "method": {"name": "r²SCAN+rVV10 supercell at one k-point, searched from several distortions in PBEsol, with the carrier's self-interaction avoided by taking its energy from an orbital of the distorted, neutral cell and its forces from a run with a twentieth of it", "program": "VASP 6.6.1, with our DFT code for the permittivities", "known_error": "In 34 cases in oxides and halides, of which only three were free holes, it agreed with measurement on whether a carrier traps itself."}, "notes": ["A starting distortion around a single atom was calculated for Te and I, and for no other element.", "The values leave out spin–orbit coupling.", "The remaining notes are on the crystal's structure and ground state.", "Without spin–orbit coupling, a narrow gap in r²SCAN+rVV10 of a compound of Sb, Te, Hg or Tl can be too wide as well as too narrow.", "With spin–orbit coupling a gap in r²SCAN+rVV10 is usually too narrow, so it needn't be nearer the real one than the gap without."], "caution": "The crystal's structure or ground state is in some doubt; see the notes after the results.", "structure": {"cell": {"a": 15.436, "c": 9.989}, "sites": [["Rh", "6a", 0, 0, 0.25], ["Te", "36f", 0.0679, 0.1635, 0.095], ["I", "18e", 0.7319, 0, 0.25]], "relaxed_in": "r²SCAN+rVV10", "starting_structure": "a calculated one from the Materials Project"}, "values": {"trapping_energy_eV": 0.0}, "ground_state": {"method": "r²SCAN+rVV10", "program": "our DFT code", "energy_above_hull_meV_per_atom": 0, "magnetic_order": "none"}, "notes_on_the_results": {"notes": ["The supercell has 60 atoms, and its images lie 10.0 Å apart. In that cell, at one mean-value k-point, away from Γ, VASP relaxed five starting distortions with PBEsol, in which none bound the hole, and then the likeliest of them with r²SCAN+rVV10. In r²SCAN+rVV10, at that k-point, the undistorted cell's highest filled orbital is 48% on Te, 44% on I and 8% on Rh, counting only what lies within spheres about the atoms.", "No self-trapped hole was found. From the likeliest starting structure it spread too far to count as localised in both functionals, even when the forces that it exerts on the atoms were artificially increased. So the trapping energy is given as 0. A large polaron, wider than the cell, isn't ruled out.", "The remaining notes are on the crystal's structure and ground state.", "The ground state's band edges weren't searched for again with spin–orbit coupling, so its gap with that may be too wide."]}, "run_times": {"this_property": ["Our DFT code, r²SCAN single point, 2 runs (20 atoms): 26 s (3×3×3 k-mesh) and 47 s (4×4×4 k-mesh) on 4 vCPUs (AMD EPYC).", "Our DFT code, r²SCAN single point with band energies, 2 runs (20 atoms, 3×3×3 k-mesh): 15 s (bands at 25 k-points) and 18 s (bands at 37 k-points) on 16 vCPUs (AMD EPYC).", "Our DFT code, r²SCAN DFPT Γ-point phonons, permittivity and Born charges with their ground state (20 atoms, 32 k-points, 250-point k-mesh for the density and further k-points of its own for the field's response): 5.4 min on 16 vCPUs (AMD EPYC)."]}}